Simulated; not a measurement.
{"formula": "Ca2Pd4Sn3As", "space_group": "P-4m2", "property": "optical response and colour of a metal", "method": {"name": "r²SCAN", "program": "dft", "known_error": "In our tests on 21 metals, its reflectance near 633 nm missed the measured one by 4 percentage points in the median, but by 19 to 28 in copper, TiN and AuAl₂, and in an earlier test by 38 in VN."}, "notes": ["The spectrum is that of independent particles, without local fields or spin–orbit coupling. The free electrons' damping isn't calculated, but taken as 0.1 eV. The transitions between bands are smeared by 0.1 eV, and their lifetimes, which would smooth peaks and dips, are left out.", "A reflectance is a flat surface's at normal incidence, and the colour is that of its mirror reflection in daylight. They and ε are means over polarisations. The film is free-standing and has that mean ε, and the sunlight is AM1.5G. The sphere is far smaller than the wavelength, and a value for a range is a mean over photon energy.", "The lowest plasmon is taken as the first energy at which ε₁ rises through zero with an ε₂ under 2, or under 5 if that zero is sharp. The strongest peak of energy loss can lie far higher. Over 8 eV ε₁ often grazes zero, so the plasmon can be many eV wide, and another zero could have counted. Its energy hasn't been tested against measurement."], "values": {"unscreened_plasma_energy_of_free_electrons_eV": 4.68, "least_unscreened_plasma_energy_over_polarisations_eV": 2.87, "polarisation_of_plasmon_and_onset": "across c", "lowest_plasmon_eV": 11.72, "interband_onset_eV": null, "reflectance_percent": {"450 nm": 36, "550 nm": 61, "633 nm": 69, "650 nm": 70}, "permittivity_at_633_nm": {"ε1": -9.6, "ε2": 9.5}, "interband_ε2": {"0.5 eV": 72, "0.75 eV": 57, "1 eV": 38, "1.25 eV": 24, "1.5 eV": 15, "2 eV": 8.7, "3 eV": 5.5, "5 eV": 7.2}, "plasmonic_quality_−ε1/ε2_at_633_nm": 1.0, "colour_CIELAB": {"L*": 83, "a*": -1, "b*": 24, "C*": 24}, "sunlight_absorbed_by_an_opaque_piece_percent": 33, "daylight_through_a_10_nm_film_percent": 47, "width_of_hyperbolic_range_eV": 0.0, "absorption_of_a_small_sphere_in_water_um2_per_um3": {"400 to 700 nm": 35, "700 to 1350 nm": 3.8}, "mean_interband_ε2_from_800_to_2500_nm": 39}, "structure": {"cell": {"a": 4.515, "c": 10.669}, "sites": [["Ca", "2g", 0, 0.5, 0.253], ["Pd", "1a", 0, 0, 0], ["Pd", "1b", 0.5, 0.5, 0], ["Pd", "2g", 0, 0.5, 0.6274], ["Sn", "1c", 0.5, 0.5, 0.5], ["Sn", "2g", 0, 0.5, 0.8717], ["As", "1d", 0, 0, 0.5]], "relaxed_in": "r²SCAN", "starting_structure": "a guess, made by putting other elements into a known structure and scaling its cell"}, "ground_state": {"method": "r²SCAN", "program": "dft", "energy_above_hull_meV_per_atom": 108, "magnetic_order": "none"}, "notes_on_the_results": {"notes": ["The free electrons' plasma energy is 4.68 eV (5.4 across c and 2.9 along c). The plasmon is given for light polarised across c, where the crystal conducts best. That polarisation's ε₁ first rises through zero at 2.77 eV, but with an ε₂ of 4.9 that is too damped to count as a plasmon. With such a loss a zero counts only if its width is under a fifth of its energy, and this one's width is 1.29 eV. The lowest zero that is sharp, or has little loss, is the plasmon at 11.72 eV.", "Up to 8 eV, the mean ε₂ of the transitions between bands has a local peak of 7.8 at 4.6 eV. For light polarised across c, the ε₂ of the transitions between bands is already over 1 at 0.3 eV, the lowest energy that is looked at, so no onset is given. A clear window, in which it stays under 1 just above the plasmon, is looked for only where the plasmon lies under 5 eV.", "At 633 nm, depending on the polarisation, it reflects 71% across c and 65% along c, a contrast of 6 points.", "Between 0.5 and 5 eV, a small sphere of it in water absorbs with its most prominent peak at 2.60 eV, where its cross-section for each volume is 52 μm² per μm³ and ε is −1.8 + 4.3i for the polarisation that absorbs most. By 5 eV that cross-section has risen further, to 64. The sphere's plasmon needs ε₁ near −3.5 and a small ε₂.", "From 0.46 eV to 1.02 eV, ε₁ is negative for one polarisation and positive for another, and that is the widest of several such stretches. But to count as hyperbolic it has to be larger in size than ε₂ in both, and no such range is 0.05 eV wide. Within that stretch it comes nearest at 0.55 eV, where ε is −85 + 89i across c and 4.5 + 67i along c."]}, "run_times": {"this_property": ["r²SCAN single point with independent-particle optics (10 atoms, 294 k-points, 147-point k-mesh for the optics, 170 bands, k·p interpolation between the k-points): 2.2 min on 4 vCPUs (AMD EPYC)."]}}